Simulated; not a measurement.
{"material": "amorphous Ta₀.₉Sm₀.₁O₂.₄ on monolayer WS₂", "family": "amorphous insulators on monolayer channels", "design": {"channel": "WS2", "host": "Ta", "guest": "Sm", "share": 0.1, "nitrogen": 0}, "what": "one periodic stack of amorphous Ta₀.₉Sm₀.₁O₂.₄ and monolayer WS₂, with two interfaces", "formula": "Sm3Ta27W12H8O76S24", "method": "A stack is periodic, with one perfect trigonal prismatic sheet of 12 formula units between the two faces of a film of the insulator. The film was melted and quenched alone by the learned potential PET-MAD, with every mass set to 25 u, and four hydrogens on each face, which extra anions balance (two H₂O in an oxide). Restraints kept it within 21 Å, the anions apart, and each hydrogen on an anion near its face. That potential, with D3's dispersion, laid the sheet on the film and set the stack's height. Then r²SCAN+rVV10 relaxed its atoms for up to about eight steps at Γ, and r²SCAN at one other k-point lined up the sheet and the film's middle by the potentials at their atoms. The insulator's edges are medians over 6 cells of the glass alone, which PET-MAD quenched and r²SCAN relaxed. They are from PBE0 with 1/ε∞ of exact exchange, in one snapshot of PET-MAD's zero-point and 300 K vibrations. The sheet is cut from the 2H crystal, as r²SCAN+rVV10 relaxes that. Its edges are the free sheet's in HSE06, each moved as spin–orbit coupling moves r²SCAN's. The code is our DFT code, but for the crystal, the spin–orbit shifts and the glass's ε∞, which are VASP's.", "check_against_measurements": {"summary": "This method failed its check, against 20 barriers for holes by photoemission on MoS₂ and WS₂ of one or more layers. A change of insulator was 1.31 eV off (root mean square), where 0.5 was allowed and predicting no change gives 1.28. The values were 1.0 eV off, and the worst, one each of TiO₂ and ZnO, 2.5 eV. Three changes of channel on silica were 0.95 eV off, against 0.57. Six conduction edges by internal photoemission were from 0.4 eV too low to 1.4 eV too high. These figures are from before hydrogen was tethered to the anions in the melt. The channel's gap, which the barrier for electrons subtracts, is unchecked, as are the density, the permittivity and the bonds.", "properties": {}}, "known_limit": "Where our DFT code holds a lanthanide's 4f shell in the core, it uses pslibrary's PAW files with an added f projector. That projector was set by agreement with VASP, so a repeat in VASP isn't wholly independent.", "caveats": ["The barriers rest on the dipoles of the film's faces, which the potential and the assumed amount of hydrogen set, and the standard errors leave that out. The potential feels no long-range field, and nothing keeps a film unpolarised. So a stack's barriers are for the film's middle, between faces whose own can differ by 2 eV. An insulator that is grown on a sheet may meet it quite differently, and its screening of the sheet's gap isn't included.", "A stack has a gap if r²SCAN gives it over 0.3 eV at its one k-point. The others are averaged in, and the mean is unsound if they are the majority.", "The learned potential treated Sm as Y. DFT has Sm with its 4f shell in the core, so the edges leave out any 4f levels.", "By our own rule, a cell is partly crystallised if its cations' strongest Bragg peak is over half a perfect crystal's. Glassy ones have 0.15 to 0.4 of it, and some lie between.", "The hybrid's gaps of these glasses can miss those of real films by about 2 eV either way. Silica's is 9.9 eV against a measured 8.9 (Afanas'ev and Stesmans, 2000).", "The quick quench leaves defects in some films, such as molecules of water, or silicon with under four anions."], "this_stack": {"electron_barrier_ev": 0.565, "hole_barrier_ev": 3.018, "r2scan_gap_at_one_k_point_ev": 2.033}, "mean_of_all_stacks": {"electron_barrier_ev": 0.81, "hole_barrier_ev": 2.774, "percent_with_a_gap": 100.0}, "partly_crystallised": false, "strongest_bragg_peak_of_the_cations": 0.247, "closest_pair_across_without_hydrogen": {"atoms": "S–O", "angstrom": 2.96}, "hydrogens_on_no_anion": 0, "quench_ps": 14.1, "structure_from_learned_potential": {"lattice_angstrom": [[10.97, 0.0, 0.0], [-5.485, 9.5, 0.0], [0.0, 0.0, 26.179]], "sites_fractional": [["W", 0.1548, 0.661, 0.0512], ["S", 0.822, 0.3284, 0.9912], ["S", 0.8212, 0.3283, 0.1107], ["W", 0.3227, 0.9947, 0.0514], ["S", 0.9878, 0.6621, 0.9915], ["S", 0.988, 0.6611, 0.1109], ["W", 0.1557, 0.1617, 0.0512], ["S", 0.8217, 0.8282, 0.9928], ["S", 0.8218, 0.8279, 0.1112], ["W", 0.3215, 0.4946, 0.0508], ["S", 0.9884, 0.1605, 0.9917], ["S", 0.9891, 0.1619, 0.111], ["W", 0.4881, 0.8276, 0.0511], ["S", 0.1545, 0.4944, 0.9912], ["S", 0.1551, 0.4946, 0.1107], ["W", 0.4883, 0.3278, 0.0509], ["S", 0.1562, 0.9948, 0.9923], ["S", 0.1561, 0.9959, 0.1111], ["W", 0.6547, 0.6612, 0.0513], ["S", 0.3217, 0.3276, 0.9911], ["S", 0.3221, 0.3286, 0.1104], ["W", 0.8219, 0.9949, 0.0517], ["S", 0.4893, 0.6614, 0.9914], ["S", 0.4881, 0.661, 0.1107], ["W", 0.6552, 0.1613, 0.0509], ["S", 0.3215, 0.8279, 0.9915], ["S", 0.3217, 0.8277, 0.1109], ["W", 0.8217, 0.4946, 0.0509], ["S", 0.4886, 0.1616, 0.9912], ["S", 0.4892, 0.1621, 0.1105], ["W", 0.9891, 0.8284, 0.0516], ["S", 0.6553, 0.4951, 0.9916], ["S", 0.6544, 0.4944, 0.1102], ["W", 0.9883, 0.3281, 0.0511], ["S", 0.656, 0.9942, 0.9916], ["S", 0.6548, 0.9948, 0.1109], ["O", 0.5457, 0.6016, 0.8138], ["Sm", 0.954, 0.8186, 0.7234], ["O", 0.4817, 0.3185, 0.2091], ["O", 0.0349, 0.6585, 0.3897], ["O", 0.6607, 0.1516, 0.3499], ["O", 0.535, 0.4142, 0.4031], ["O", 0.9715, 0.3585, 0.5889], ["O", 0.9923, 0.952, 0.8981], ["O", 0.9329, 0.3414, 0.4055], ["O", 0.8906, 0.4312, 0.7377], ["O", 0.432, 0.7908, 0.5821], ["O", 0.3003, 0.2957, 0.7453], ["O", 0.7583, 0.5269, 0.5833], ["O", 0.792, 0.1141, 0.5154], ["Ta", 0.9477, 0.4778, 0.3611], ["O", 0.925, 0.9917, 0.6851], ["Ta", 0.8521, 0.8339, 0.8497], ["O", 0.4754, 0.1608, 0.7243], ["O", 0.0457, 0.2962, 0.487], ["O", 0.2882, 0.9307, 0.5555], ["Sm", 0.3294, 0.9314, 0.7534], ["Ta", 0.5809, 0.2692, 0.382], ["O", 0.0185, 0.0067, 0.43], ["Ta", 0.3405, 0.1956, 0.6783], ["O", 0.7676, 0.4344, 0.3505], ["Sm", 0.848, 0.9488, 0.4937], ["Ta", 0.6977, 0.7311, 0.3215], ["O", 0.7668, 0.6377, 0.6918], ["Ta", 0.6571, 0.5164, 0.644], ["O", 0.5346, 0.5506, 0.3129], ["O", 0.0388, 0.4392, 0.307], ["O", 0.773, 0.4507, 0.8701], ["O", 0.1872, 0.1791, 0.6345], ["O", 0.2424, 0.5096, 0.7978], ["O", 0.853, 0.1841, 0.6639], ["Ta", 0.2999, 0.4757, 0.741], ["O", 0.6977, 0.905, 0.3177], ["O", 0.4454, 0.8415, 0.7923], ["O", 0.5863, 0.7033, 0.3918], ["Ta", 0.8415, 0.2855, 0.4781], ["O", 0.2281, 0.2525, 0.3666], ["Ta", 0.0167, 0.0119, 0.6211], ["O", 0.6142, 0.0652, 0.6088], ["O", 0.6834, 0.2673, 0.4424], ["Ta", 0.7754, 0.0736, 0.3569], ["Ta", 0.4993, 0.6745, 0.5622], ["O", 0.6452, 0.4041, 0.7791], ["O", 0.7115, 0.8766, 0.8385], ["O", 0.1426, 0.9528, 0.361], ["O", 0.2861, 0.5085, 0.3476], ["Ta", 0.5651, 0.7733, 0.7829], ["O", 0.6327, 0.7674, 0.5138], ["O", 0.3418, 0.4894, 0.5474], ["O", 0.6888, 0.3606, 0.6658], ["O", 0.5929, 0.6421, 0.6137], ["O", 0.4632, 0.3929, 0.6653], ["O", 0.1941, 0.0359, 0.7188], ["O", 0.2793, 0.0491, 0.8113], ["Ta", 0.9102, 0.4923, 0.5687], ["O", 0.4949, 0.2657, 0.3151], ["Ta", 0.8084, 0.1708, 0.5905], ["O", 0.043, 0.9793, 0.5443], ["O", 0.778, 0.7288, 0.2597], ["O", 0.7714, 0.5075, 0.2235], ["O", 0.1086, 0.733, 0.735], ["Ta", 0.2338, 0.3636, 0.4932], ["O", 0.3567, 0.8768, 0.6731], ["O", 0.1843, 0.9085, 0.4547], ["O", 0.3289, 0.4908, 0.4427], ["O", 0.7218, 0.1572, 0.755], ["O", 0.2554, 0.0574, 0.2548], ["O", 0.0173, 0.191, 0.7598], ["O", 0.4656, 0.6444, 0.7259], ["O", 0.2361, 0.3207, 0.264], ["O", 0.7521, 0.2962, 0.5471], ["O", 0.9931, 0.9564, 0.7947], ["Ta", 0.1447, 0.3396, 0.3201], ["O", 0.0257, 0.8568, 0.637], ["Ta", 0.0472, 0.5576, 0.7032], ["Ta", 0.0007, 0.8115, 0.4093], ["O", 0.9205, 0.7691, 0.4751], ["O", 0.1724, 0.4873, 0.6939], ["O", 0.2605, 0.2153, 0.4757], ["O", 0.3984, 0.1191, 0.6272], ["O", 0.961, 0.172, 0.3301], ["O", 0.9865, 0.5673, 0.6398], ["O", 0.7484, 0.6719, 0.8904], ["O", 0.712, 0.9017, 0.7402], ["O", 0.8423, 0.7507, 0.365], ["Ta", 0.4166, 0.9544, 0.6109], ["Ta", 0.174, 0.126, 0.7899], ["Ta", 0.85, 0.0971, 0.7261], ["O", 0.8263, 0.6954, 0.7983], ["O", 0.4893, 0.3821, 0.8744], ["O", 0.7799, 0.0318, 0.4229], ["Ta", 0.3747, 0.2525, 0.2632], ["O", 0.4034, 0.1307, 0.4057], ["Ta", 0.2162, 0.105, 0.4088], ["Ta", 0.1149, 0.8622, 0.5224], ["Ta", 0.6591, 0.521, 0.8389], ["O", 0.0428, 0.6842, 0.5493], ["O", 0.8641, 0.0263, 0.5865], ["O", 0.9442, 0.4762, 0.4955], ["O", 0.1968, 0.2283, 0.8509], ["Ta", 0.4521, 0.522, 0.383], ["Ta", 0.6763, 0.2949, 0.733], ["H", 0.8213, 0.5104, 0.1928], ["H", 0.2066, 0.9968, 0.2837], ["H", 0.6725, 0.4382, 0.2167], ["H", 0.7816, 0.6506, 0.2407], ["H", 0.0723, 0.045, 0.8921], ["H", 0.2902, 0.2936, 0.8647], ["H", 0.8003, 0.3886, 0.8548], ["H", 0.4987, 0.3119, 0.8933]]}, "structure_after_r2scan": {"lattice_angstrom": [[10.97, 0.0, 0.0], [-5.485, 9.5, 0.0], [0.0, 0.0, 26.179]], "sites_fractional": [["W", 0.1392, 0.6734, 0.053], ["S", 0.806, 0.3397, 0.993], ["S", 0.8058, 0.34, 0.1128], ["W", 0.3064, 0.0068, 0.0536], ["S", 0.9727, 0.6741, 0.9929], ["S", 0.9724, 0.6731, 0.1129], ["W", 0.1394, 0.1736, 0.0535], ["S", 0.8053, 0.8402, 0.9938], ["S", 0.8056, 0.84, 0.1133], ["W", 0.3059, 0.5067, 0.0531], ["S", 0.9728, 0.1732, 0.9933], ["S", 0.9726, 0.1737, 0.1133], ["W", 0.4724, 0.8398, 0.0531], ["S", 0.1392, 0.5068, 0.9931], ["S", 0.1392, 0.5068, 0.113], ["W", 0.4725, 0.3401, 0.0534], ["S", 0.1409, 0.0073, 0.9941], ["S", 0.1393, 0.0067, 0.1135], ["W", 0.6391, 0.6735, 0.0531], ["S", 0.3058, 0.3398, 0.9933], ["S", 0.306, 0.3405, 0.1132], ["W", 0.806, 0.007, 0.0533], ["S", 0.4725, 0.6733, 0.9929], ["S", 0.4724, 0.6731, 0.1131], ["W", 0.6391, 0.1734, 0.053], ["S", 0.306, 0.8404, 0.9933], ["S", 0.3059, 0.8395, 0.1132], ["W", 0.8058, 0.5068, 0.0526], ["S", 0.4724, 0.1736, 0.9932], ["S", 0.473, 0.1737, 0.1133], ["W", 0.9725, 0.8404, 0.0533], ["S", 0.6383, 0.5061, 0.9932], ["S", 0.64, 0.5077, 0.1126], ["W", 0.9728, 0.3401, 0.0531], ["S", 0.6393, 0.0066, 0.9932], ["S", 0.6389, 0.0068, 0.113], ["O", 0.5452, 0.5885, 0.8142], ["Sm", 0.9665, 0.8078, 0.7226], ["O", 0.509, 0.3713, 0.2125], ["O", 0.0395, 0.6631, 0.3855], ["O", 0.6675, 0.1435, 0.3514], ["O", 0.5251, 0.3965, 0.4044], ["O", 0.9836, 0.3523, 0.5891], ["O", 0.9846, 0.9677, 0.8977], ["O", 0.9461, 0.353, 0.4083], ["O", 0.9062, 0.4161, 0.7368], ["O", 0.4275, 0.7786, 0.5816], ["O", 0.2967, 0.2891, 0.741], ["O", 0.7801, 0.5361, 0.5876], ["O", 0.7858, 0.1152, 0.5136], ["Ta", 0.9526, 0.4787, 0.3607], ["O", 0.9318, 0.989, 0.6827], ["Ta", 0.8587, 0.833, 0.8507], ["O", 0.486, 0.1652, 0.7232], ["O", 0.0426, 0.2798, 0.4881], ["O", 0.299, 0.9325, 0.5509], ["Sm", 0.3454, 0.9293, 0.7556], ["Ta", 0.5858, 0.2626, 0.3798], ["O", 0.0237, 0.0045, 0.4269], ["Ta", 0.3505, 0.1894, 0.6774], ["O", 0.7715, 0.4349, 0.3533], ["Sm", 0.8491, 0.9471, 0.4934], ["Ta", 0.6791, 0.7049, 0.3237], ["O", 0.7622, 0.6355, 0.693], ["Ta", 0.6615, 0.5144, 0.6443], ["O", 0.5024, 0.5087, 0.3125], ["O", 0.0272, 0.4299, 0.3037], ["O", 0.7758, 0.4438, 0.874], ["O", 0.1949, 0.174, 0.633], ["O", 0.2085, 0.5138, 0.7684], ["O", 0.8468, 0.175, 0.6636], ["Ta", 0.3084, 0.4692, 0.7244], ["O", 0.6893, 0.8811, 0.3146], ["O", 0.4486, 0.8186, 0.7941], ["O", 0.5653, 0.6729, 0.3886], ["Ta", 0.8484, 0.2942, 0.4799], ["O", 0.2475, 0.259, 0.3633], ["Ta", 0.0251, 0.0094, 0.6194], ["O", 0.6163, 0.0565, 0.6053], ["O", 0.6931, 0.2755, 0.4434], ["Ta", 0.7712, 0.0528, 0.3535], ["Ta", 0.4962, 0.6631, 0.5614], ["O", 0.6621, 0.401, 0.7804], ["O", 0.7167, 0.8702, 0.8367], ["O", 0.1431, 0.9516, 0.3578], ["O", 0.2634, 0.4974, 0.3539], ["Ta", 0.5723, 0.7582, 0.7824], ["O", 0.6283, 0.7558, 0.5126], ["O", 0.3439, 0.4738, 0.5491], ["O", 0.6974, 0.3617, 0.6669], ["O", 0.5957, 0.6353, 0.6119], ["O", 0.464, 0.39, 0.665], ["O", 0.2032, 0.0326, 0.7182], ["O", 0.2887, 0.0543, 0.8114], ["Ta", 0.9306, 0.4984, 0.5752], ["O", 0.5206, 0.2723, 0.3137], ["Ta", 0.8145, 0.1707, 0.5899], ["O", 0.0545, 0.9789, 0.5426], ["O", 0.7504, 0.6836, 0.2634], ["O", 0.7994, 0.5031, 0.2242], ["O", 0.1238, 0.7204, 0.7369], ["Ta", 0.2298, 0.3445, 0.4967], ["O", 0.3645, 0.8768, 0.6716], ["O", 0.1877, 0.905, 0.4513], ["O", 0.3211, 0.4765, 0.447], ["O", 0.7171, 0.1415, 0.7546], ["O", 0.2854, 0.1193, 0.2545], ["O", 0.0137, 0.1765, 0.7596], ["O", 0.4791, 0.6364, 0.722], ["O", 0.2385, 0.3445, 0.263], ["O", 0.7642, 0.3045, 0.5518], ["O", 0.0033, 0.9475, 0.7955], ["Ta", 0.1356, 0.338, 0.3183], ["O", 0.0352, 0.8542, 0.6346], ["Ta", 0.0788, 0.543, 0.7102], ["Ta", 0.002, 0.8121, 0.4069], ["O", 0.9289, 0.7648, 0.474], ["O", 0.1992, 0.478, 0.6722], ["O", 0.2626, 0.2044, 0.4733], ["O", 0.4063, 0.1166, 0.6246], ["O", 0.9597, 0.1611, 0.3315], ["O", 0.0096, 0.5587, 0.6463], ["O", 0.7537, 0.6699, 0.891], ["O", 0.7157, 0.8896, 0.7378], ["O", 0.8344, 0.7477, 0.3655], ["Ta", 0.4208, 0.9479, 0.6082], ["Ta", 0.1785, 0.1239, 0.7886], ["Ta", 0.8481, 0.0845, 0.7249], ["O", 0.8289, 0.6887, 0.7997], ["O", 0.4934, 0.3757, 0.8731], ["O", 0.7729, 0.0081, 0.4187], ["Ta", 0.41, 0.3132, 0.268], ["O", 0.4073, 0.1176, 0.4017], ["Ta", 0.2251, 0.1019, 0.4049], ["Ta", 0.1222, 0.8598, 0.52], ["Ta", 0.6696, 0.5169, 0.8408], ["O", 0.0576, 0.6884, 0.553], ["O", 0.8757, 0.0302, 0.5832], ["O", 0.9589, 0.4807, 0.5002], ["O", 0.2119, 0.2425, 0.8455], ["Ta", 0.4257, 0.4885, 0.3852], ["Ta", 0.6925, 0.2947, 0.7333], ["H", 0.8526, 0.526, 0.1928], ["H", 0.2312, 0.0408, 0.277], ["H", 0.7017, 0.4351, 0.2145], ["H", 0.7766, 0.6185, 0.244], ["H", 0.0736, 0.0536, 0.8999], ["H", 0.3068, 0.2991, 0.8605], ["H", 0.7921, 0.3675, 0.8668], ["H", 0.4996, 0.3082, 0.8949]]}, "definitions": "The barrier for holes is the channel's valence edge less the insulator's, and that for electrons is the insulator's conduction edge less the channel's. By our own rule, the glass's valence edge passes over one filled level for every 20 anions, which in oxides usually puts it 0.2 to 0.7 eV under the highest, and with nitrogen can put it further. Its conduction edge passes over up to as many empty levels that are spread over fewer than ten atoms.", "run_times": ["r²SCAN and HSE06 on the channel in our DFT code, 2 runs (3 to 12 atoms): 22 to 28 s each on 16 vCPUs (AMD EPYC, Intel Xeon).", "melt, quench and vibrations of the glass with PET-MAD, 6 runs (102 atoms): 1,715 to 2,418 s each on 4 vCPUs (AMD EPYC).", "r²SCAN relaxation of the glass in our DFT code, 6 runs (102 atoms): 250 to 516 s each on 16 vCPUs (AMD EPYC, Intel Xeon).", "levels of the glass in our DFT code, once with HSE06 and twice with dielectric-dependent PBE0, 6 runs (102 atoms): 305 to 469 s each on 16 vCPUs (AMD EPYC, Intel Xeon).", "melt and quench of the film with PET-MAD, 16 runs (114 atoms): 1,420 to 2,032 s each on 4 vCPUs (AMD EPYC).", "relaxation of the sheet on the film with PET-MAD and D3, 16 runs (150 atoms): 316 to 597 s each on 4 vCPUs (AMD EPYC).", "r²SCAN+rVV10 relaxation of the stack in our DFT code, 16 runs (150 atoms): 61 to 243 s each on 16 vCPUs (AMD EPYC, Intel Xeon)."]}